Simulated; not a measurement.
{"formula": "ZnGa2S4", "space_group": "I-4", "property": "an insulator's gap by self-consistent GW, with excitons in the screening", "method": {"name": "QSGW with the vertex, starting from the crystal as relaxed in r²SCAN", "program": "VASP 6.6.1; our DFT code", "as_run": ["QSGW with the vertex, by VASP on top of our DFT code's G₀W₀, on the structure that r²SCAN relaxed in our DFT code, without spin–orbit coupling or phonons. Starting from HSE06, the levels and orbitals are iterated in both G and the screening, first plainly and then with the attraction between electrons and holes in the screening."], "by_quantity": ["band gap, least direct gap: QSGW with the vertex"], "in_general": "Quasiparticle self-consistent GW, with a vertex that adds the attraction between electrons and holes to its screening, and so removes most of plain QSGW's excess. A like method missed measured gaps by 0.3 eV on average over 101 crystals (Großmann and colleagues, 2025). Spin–orbit coupling and phonons, which both narrow gaps, are left out. Our DFT code calculates the first step and VASP the further cycles. Our own scripts extrapolate the first step in plane waves and k-points, add the cycles' change, corrected for their coarse mesh, and interpolate onto denser bands.", "caveats": ["The vertex's step is from 8 k-points, with 31 filled bands and 40 empty ones. The numerical error is about ±0.19 eV, its largest part from the vertex's bands and cycles."]}, "notes": ["QSGW with the vertex, by VASP on top of our DFT code's G₀W₀, on the structure that r²SCAN relaxed in our DFT code, without spin–orbit coupling or phonons. Starting from HSE06, the levels and orbitals are iterated in both G and the screening, first plainly and then with the attraction between electrons and holes in the screening.", "The attraction between electrons and holes makes the electrons screen more strongly, and that is what narrows the gap."], "values": {"band_gap_by_QSGW_with_the_vertex_in_eV": 4.12, "least_direct_gap_by_QSGW_with_the_vertex_in_eV": 4.12}, "structure": {"cell": {"a": 5.311, "c": 10.399}, "sites": [["Zn", "2a", 0, 0, 0], ["Ga", "2b", 0, 0, 0.5], ["Ga", "2c", 0, 0.5, 0.25], ["S", "8g", 0.241, 0.2503, 0.6301]], "relaxed_in": "r²SCAN", "starting_structure": "a calculated one from the Materials Project"}, "notes_on_the_results": {"notes": ["Band gap by QSGW with the vertex: 4.12 eV, direct, at Γ. Other k-points, in another valley or along a flat band, lie so near an edge in energy that whether the gap is direct is too close to tell. Taken at face value, the valence band is 0.04 eV lower at a point near k = (0.17, 0, 0.33) than at Γ. Here k is in the reciprocal axes of the conventional cell.", "Between the two edge states HSE06 gives a gap of 3.55 eV, one step of GW from it gives 4.21, QSGW gives 4.51 and QSGW with the vertex gives 4.12."], "on_the_method": {"uncertainty_of_the_calculation": {"band gap": "0.19 eV"}}}, "run_times": {"this_calculation": ["Our DFT code, G₀W₀@HSE06 quasiparticle energies with their ground state, 2 runs (7 atoms, 364 bands, 100 eV screening cutoff): 20 s (16 k-points) and 39 s (32 k-points) on 4 vCPUs (AMD EPYC).", "Our DFT code, G₀W₀@r²SCAN quasiparticle energies with their ground state, 4 runs (7 atoms, 4 k-points): from 5 s (364 bands, 100 eV screening cutoff) to 41 s (1,439 bands, 260 eV screening cutoff) on 4 vCPUs (AMD EPYC), summing to 75 s.", "Our DFT code, r²SCAN single point with band energies (7 atoms, 75 k-points, bands at 4 k-points): 5 s on 4 vCPUs (Intel Xeon 6975P-C)."]}}